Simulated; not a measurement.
{"formula": "Fe2VGe", "space_group": "Fm-3m", "property": "altermagnetism and spin splitting", "method": {"name": "r²SCAN", "program": "dft", "known_error": "Its classing of a given order agreed with a second analysis for all 137 antiferromagnets in our tests, so it is as sure as the calculated order and structure."}, "notes": ["The remaining notes are on the crystal's structure and ground state.", "r²SCAN puts the magnetic metals Cr, Fe and Co too low in energy beside many of their compounds, so one that has been made can seem unstable, most of all where that element is among its competing phases.", "r²SCAN can give a metal moments that are too large, or that the real one lacks, and can choose the wrong order."], "caution": "The crystal's structure or ground state is in some doubt; see the notes after the results.", "values": {"is_altermagnet": false, "largest_spin_moment_within_a_sphere_μB": 1.81}, "structure": {"cell": {"a": 5.75}, "sites": [["Fe", "8c", 0.25, 0.25, 0.25], ["V", "4a", 0, 0, 0], ["Ge", "4b", 0.5, 0.5, 0.5]], "relaxed_in": "r²SCAN", "starting_structure": "a calculated one from the Open Quantum Materials Database"}, "ground_state": {"method": "r²SCAN", "program": "dft", "energy_above_hull_meV_per_atom": 62, "magnetic_order": "antiferromagnetic"}, "notes_on_the_results": {"notes": ["In the calculated order, spins are opposed in 1/3 of the Fe–Fe pairs at 2.87 Å and in 2/3 at 4.07 Å. The real crystal's pattern can be another.", "It isn't an altermagnet, since a translation takes one spin's atoms to the other's, which makes the two spins' bands the same at every k-point. None of the orders that were searched is one.", "The remaining notes are on the crystal's structure and ground state.", "In its magnetic order, a distortion strains the crystal by up to 2.6%, which is averaged out in the structure that is given."]}}